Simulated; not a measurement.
{"formula": "Ca2SeS", "space_group": "R-3m", "property": "Seebeck coefficient against doping and temperature", "of": {"carriers": "electrons"}, "method": {"name": "Boltzmann equation at a constant relaxation time, on r²SCAN's bands with spin–orbit coupling", "program": "The DFT code and BoltzTraP2 26.3.1", "known_error": "In our only tests with gaps over 1 eV in r²SCAN, on three oxides and TiCoSb, whose gaps reach 2.2 eV, it fell short of all 14 measured coefficients, typically by a third."}, "notes": ["BoltzTraP2 interpolated the bands from 205 k-points that symmetry leaves distinct, and misses further points near the edges by about 1 meV.", "Each mass is that of one parabolic band with as many electrons and the same conductivity or Seebeck coefficient.", "The values without an axis are for grains of all orientations side by side.", "While one sign of carrier conducts, the coefficient depends on how the relaxation time changes with energy, and not on its length. The second set of values has scattering in proportion to the density of states, which in doped crystals missed measurements by more, nearly always falling short, and sometimes had the wrong sign.", "The highest power factor is sought among the dopings of 10¹⁷ to 10²¹ per cm³ that give the coefficient the carriers' own sign, and leave the Fermi level within 0.5 eV of the gap.", "Doping only moves the Fermi level in the static crystal's bands, which is crude at 10²¹ per cm³. Phonon drag and polarons are left out, and whether the crystal can be so doped or so heated isn't calculated.", "The remaining notes are on the crystal's structure and ground state.", "The gap in r²SCAN is typically 20 to 30% too narrow, by our tests."], "values": {"net_doping_per_cm3": [1e+18, 1e+19, 1e+20, 1e+21], "seebeck_coefficient_microvolt_per_K": {"300 K": [-500, -304, -128, -33], "600 K": [-590, -392, -203, -65], "900 K": [-644, -446, -252, -94]}, "seebeck_coefficient_with_scattering_by_density_of_states_microvolt_per_K": {"300 K": [-450, -257, -94, -19], "600 K": [-542, -345, -160, -40], "900 K": [-594, -397, -206, -61]}, "seebeck_coefficient_by_axis_microvolt_per_K": {"a": {"300 K": [-500, -304, -128, -33], "600 K": [-590, -393, -203, -65], "900 K": [-644, -446, -252, -94]}, "c": {"300 K": [-500, -304, -128, -33], "600 K": [-590, -392, -203, -64], "900 K": [-643, -445, -252, -93]}}, "conductivity_over_relaxation_time_1e18_per_ohm_m_s": {"300 K": [0.067, 0.67, 6.6, 60], "600 K": [0.065, 0.65, 6.5, 59], "900 K": [0.064, 0.64, 6.3, 59]}, "conductivity_over_relaxation_time_by_axis_1e18_per_ohm_m_s": {"a": {"300 K": [0.067, 0.67, 6.6, 60], "600 K": [0.065, 0.65, 6.5, 60], "900 K": [0.064, 0.64, 6.3, 59]}, "c": {"300 K": [0.067, 0.67, 6.6, 59], "600 K": [0.065, 0.65, 6.4, 59], "900 K": [0.063, 0.63, 6.3, 58]}}, "fermi_level_above_the_conduction_band_bottom_eV": {"300 K": [-0.09, -0.02, 0.06, 0.33], "600 K": [-0.23, -0.1, 0.03, 0.32], "900 K": [-0.39, -0.21, -0.01, 0.31]}, "conductivity_mass_in_electron_masses": {"300 K": [0.42, 0.42, 0.43, 0.47], "600 K": [0.43, 0.43, 0.44, 0.47], "900 K": [0.44, 0.44, 0.45, 0.48]}, "seebeck_mass_in_electron_masses": {"300 K": [1.1, 1.1, 1.1, 1.1], "600 K": [1.1, 1.1, 1.1, 1.1], "900 K": [1.1, 1.1, 1.1, 1.1]}, "highest_power_factor_over_relaxation_time_1e10_W_per_m_K2_s": {"300 K": 11, "600 K": 30, "900 K": 54}, "doping_at_that_power_factor_per_cm3": {"300 K": 9e+19, "600 K": 3e+20, "900 K": 5e+20}, "seebeck_coefficient_at_that_power_factor_microvolt_per_K": {"300 K": -135, "600 K": -134, "900 K": -131}, "gap_of_these_bands_eV": 2.45}, "structure": {"cell": {"a": 4.11, "c": 20.158}, "sites": [["Ca", "6c", 0, 0, 0.2471], ["Se", "3a", 0, 0, 0], ["S", "3b", 0, 0, 0.5]], "relaxed_in": "r²SCAN", "starting_structure": "a calculated one from the Alexandria database"}, "ground_state": {"method": "r²SCAN", "program": "dft", "energy_above_hull_meV_per_atom": 7, "magnetic_order": "none"}, "notes_on_the_results": {"notes": ["The bands have a gap of 2.45 eV, against a gap of 2.55 eV without spin–orbit coupling.", "Within 0.3 eV of their bottom, the conduction bands have minima at the zone-boundary point k = (0, 0.5, 1) (3 valleys). Here k is in the reciprocal axes of the conventional cell. Valleys with a barrier of under 15 meV between them count as one."]}, "run_times": {"this_property": ["r²SCAN+SOC single point with band energies, 2 runs (4 atoms, 108 k-points): 20 s (bands at 58 k-points) and 26 s (bands at 83 k-points) on 4 vCPUs (Intel Xeon).", "r²SCAN+SOC single point with band energies (4 atoms, 108 k-points, bands at 104 k-points): 9 s on 16 vCPUs (Intel Xeon).", "BoltzTraP2, band interpolation and Boltzmann transport (4 atoms, 4 bands, 205 irreducible k-points): 6 s on 4 vCPUs (AMD EPYC).", "BoltzTraP2, band interpolation and search for valleys (4 atoms, 4 bands, 205 irreducible k-points): 5 s on 4 vCPUs (AMD EPYC).", "Together these used 6.2 vCPU-minutes."]}}